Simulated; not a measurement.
{"material": "amorphous Si₃₉Ca₃₇B₂₄ oxide", "family": "silicate glasses and oxynitrides", "design": {"base": "B", "second": "Ca", "second_percent": 37, "third": "Si", "third_percent": 39, "fourth": null, "fourth_percent": 0, "nitrogen": 0}, "nominal_atomic_percent": {"B": 9.56, "Ca": 14.74, "O": 60.16, "Si": 15.54}, "method": "One cell of this glass, which learned potentials quenched from the melt and DFT then relaxed. One cell's values scatter about the glass's. Springs kept the hot anions from pairing. So fast a quench leaves more disorder than a real glass has, and the composition may really crystallise or unmix. VASP then calculated the cells in r²SCAN+rVV10 at one k-point, without spin. A cell counts as relaxed if no force is over 0.15 eV/Å. A learned potential proposes how the ions follow a strain or a field, and directions in which it slides are pinned. That can leave one cell's modulus a fifth too high. The moduli are Voigt's averages, an upper bound. Neighbours are counted within 1.32 times the cation's usual distance to its three nearest anions, and their means are over the cations. The mean bond length averages each kind of bond's median. The formation energy is from the elements' crystals and molecules, whose runs had their own cutoff and k-meshes, with no correction. The electrons' responses are plain r²SCAN's. The spectrum is of independent electrons on a finer mesh, with the empty bands raised by HSE06's shift. Tauc's line is fitted where α is 30,000 to 200,000 per cm, and no gap is given where it ends well below the cells' lowest transitions. The index is at 633 nm, from ε∞ in a finite field, with that spectrum's dispersion.", "check_against_measurements": {"summary": "Against measurements on dense films and bulk glasses of oxides and oxynitrides, this method's mean error, and its root-mean-square error in a change, were: density 1% low and 5% (45 cases); Young's modulus 18% low and 21% (29 cases); index 1% high and 3% (34 cases); dielectric constant κ 3% low and 37% (76 cases); Tauc gap 13% low and 23% (31 cases, and 1 with no value). Over amorphous materials of all sorts, they were 1% high and 2% for 50 bond lengths, and 1% high and 13% for 53 coordination numbers. No formation energy or thermal conductivity was compared.", "properties": {"density": {"bar": "met", "least_change_taken_as_resolved": "12%"}, "Young's modulus": {"bar": "missed, with an error in a change of 21% (23% among films), against a bar of 11% and 64% for predicting no change", "least_change_taken_as_resolved": "26%"}, "refractive index": {"bar": "missed, with an error in a change of 4.1% among films, against a bar of 3.5% and 19% for predicting no change", "least_change_taken_as_resolved": "7%"}, "dielectric constant κ": {"bar": "missed, with an error in a change of 37% (45% among films), against a bar of 15% and 90% for predicting no change", "least_change_taken_as_resolved": "57%"}, "Tauc gap": {"bar": "missed, with an error in a change of 23%, against a bar of 9% and 39% for predicting no change", "least_change_taken_as_resolved": "26%"}, "mean bond length": {"bar": "missed, with an error in a change of 2.7% among films, against a bar of 2% and 22% for predicting no change", "least_change_taken_as_resolved": "4%"}, "mean coordination number": {"bar": "missed, with an error in a change of 13% (15% among films), against a bar of 10% and 69% for predicting no change", "least_change_taken_as_resolved": "17%"}}}, "atoms_in_the_cell": {"B": 10, "Ca": 16, "O": 63, "Si": 16}, "density_g_per_cm3": 2.736, "youngs_modulus_gpa": 69.808, "mean_coordination": 4.762, "mean_bond_length_angstrom": 2.006, "formation_energy_ev_per_atom": -3.057, "bulk_modulus_gpa": 50.175, "shear_modulus_gpa": 27.524, "failures": [], "structure_from_the_learned_potential": {"cubic_cell_side_angstrom": 11.057, "positions_angstrom": {"B": [[10.145, 3.453, 2.71], [4.045, 4.891, 1.782], [5.469, 7.042, 2.324], [7.006, 3.511, 8.953], [10.313, 9.905, 4.451], [6.993, 0.73, 4.128], [9.392, 6.261, 6.465], [8.337, 10.35, 5.691], [9.674, 8.789, 2.29], [1.813, 2.137, 10.163]], "Ca": [[4.991, 10.347, 6.068], [1.43, 9.347, 3.05], [5.437, 6.339, 10.217], [7.875, 4.183, 5.141], [4.313, 2.835, 10.046], [2.297, 2.107, 2.15], [7.838, 7.927, 4.266], [7.603, 8.567, 0.361], [0.851, 4.818, 4.894], [4.511, 6.364, 4.787], [2.498, 10.512, 8.388], [9.471, 0.72, 2.067], [0.268, 0.927, 5.986], [0.923, 4.59, 0.83], [8.219, 8.17, 8.23], [7.08, 3.511, 1.58]], "O": [[10.94, 10.965, 3.895], [10.448, 4.902, 2.744], [10.016, 6.487, 7.749], [6.713, 10.693, 10.191], [9.686, 9.982, 5.726], [9.912, 5.353, 5.634], [3.811, 3.244, 7.487], [8.531, 9.588, 2.181], [6.892, 0.804, 2.753], [8.167, 1.575, 0.428], [10.155, 8.721, 3.741], [5.948, 7.283, 1.096], [5.76, 4.353, 8.792], [2.315, 2.992, 0.05], [10.787, 9.307, 1.442], [0.37, 0.167, 8.132], [8.093, 0.153, 4.603], [6.509, 2.154, 9.313], [9.426, 2.291, 6.099], [9.398, 7.383, 1.927], [3.824, 2.891, 4.954], [1.504, 2.917, 5.983], [2.187, 7.912, 7.6], [3.0, 8.476, 1.232], [10.178, 5.27, 10.094], [4.08, 9.977, 10.464], [2.986, 7.103, 9.994], [8.576, 5.157, 1.033], [8.256, 6.966, 6.275], [7.785, 3.526, 7.738], [1.18, 8.967, 10.377], [3.986, 8.406, 5.742], [7.793, 6.598, 9.939], [5.966, 1.221, 4.916], [4.813, 4.483, 0.7], [2.531, 10.963, 1.572], [8.015, 5.788, 3.522], [6.056, 8.42, 9.364], [4.849, 10.55, 8.173], [5.621, 1.514, 0.548], [10.556, 0.027, 10.663], [0.458, 2.236, 9.93], [0.152, 2.715, 2.323], [1.306, 5.565, 8.639], [5.032, 10.241, 1.778], [4.451, 1.58, 2.864], [2.206, 6.545, 5.294], [1.124, 6.716, 0.853], [8.923, 2.998, 2.985], [7.725, 4.0, 10.111], [10.437, 3.854, 7.951], [7.366, 9.766, 6.368], [5.801, 7.694, 3.471], [1.496, 9.204, 5.308], [4.49, 6.018, 2.521], [6.125, 3.529, 3.639], [9.309, 1.589, 8.731], [9.504, 8.766, 10.103], [2.906, 4.315, 2.257], [2.67, 1.333, 9.519], [3.881, 5.831, 7.995], [3.037, 0.792, 6.426], [5.589, 4.888, 6.138]], "Si": [[8.574, 5.335, 10.464], [10.761, 5.29, 8.558], [2.543, 6.608, 8.487], [10.715, 9.459, 10.845], [10.701, 0.958, 9.309], [9.122, 5.878, 2.405], [4.811, 4.56, 7.459], [2.412, 8.045, 5.909], [2.002, 7.756, 0.111], [5.477, 0.71, 1.949], [9.244, 2.779, 7.593], [5.426, 9.877, 9.471], [3.615, 9.97, 0.961], [6.972, 1.209, 10.544], [5.101, 2.456, 4.129], [2.983, 2.389, 6.297]]}}, "structure_relaxed_by_dft": {"cubic_cell_side_angstrom": 11.023, "positions_angstrom": {"B": [[10.095, 3.426, 2.72], [3.999, 4.888, 1.807], [5.437, 7.037, 2.321], [6.97, 3.491, 8.915], [10.319, 9.838, 4.454], [7.013, 0.767, 4.138], [9.38, 6.235, 6.408], [8.333, 10.319, 5.702], [9.658, 8.744, 2.284], [1.806, 2.128, 10.164]], "Ca": [[5.001, 10.35, 6.045], [1.435, 9.289, 3.027], [5.42, 6.31, 10.187], [7.842, 4.19, 5.116], [4.297, 2.818, 10.042], [2.286, 2.103, 2.218], [7.806, 7.933, 4.244], [7.587, 8.529, 0.358], [0.894, 4.84, 4.766], [4.507, 6.362, 4.783], [2.492, 10.493, 8.346], [9.454, 0.708, 2.073], [0.279, 0.922, 5.954], [0.888, 4.546, 0.811], [8.188, 8.13, 8.182], [7.046, 3.498, 1.565]], "O": [[10.916, 10.909, 3.881], [10.412, 4.874, 2.734], [9.997, 6.458, 7.705], [6.699, 10.647, 10.157], [9.672, 9.918, 5.723], [9.92, 5.338, 5.574], [3.757, 3.252, 7.46], [8.508, 9.542, 2.194], [6.896, 0.82, 2.758], [8.161, 1.565, 0.424], [10.156, 8.654, 3.732], [5.94, 7.247, 1.094], [5.722, 4.328, 8.768], [2.316, 2.959, 0.107], [10.766, 9.277, 1.433], [0.371, 0.21, 8.109], [8.09, 0.143, 4.602], [6.48, 2.131, 9.271], [9.374, 2.229, 6.078], [9.387, 7.349, 1.889], [3.802, 2.908, 4.928], [1.468, 2.937, 5.909], [2.163, 7.899, 7.583], [2.995, 8.445, 1.238], [10.152, 5.241, 10.047], [4.075, 9.944, 10.435], [2.987, 7.067, 9.97], [8.555, 5.118, 1.025], [8.227, 6.921, 6.232], [7.75, 3.517, 7.701], [1.184, 8.922, 10.341], [3.974, 8.414, 5.741], [7.772, 6.575, 9.906], [5.998, 1.291, 4.925], [4.77, 4.471, 0.723], [2.535, 10.938, 1.577], [7.975, 5.792, 3.5], [6.027, 8.376, 9.328], [4.831, 10.529, 8.141], [5.617, 1.5, 0.552], [10.541, 0.035, 10.639], [0.447, 2.263, 9.925], [0.124, 2.674, 2.319], [1.316, 5.527, 8.608], [5.034, 10.192, 1.789], [4.453, 1.561, 2.879], [2.212, 6.545, 5.272], [1.13, 6.672, 0.872], [8.867, 2.99, 3.011], [7.687, 3.977, 10.08], [10.398, 3.819, 7.905], [7.35, 9.747, 6.381], [5.771, 7.7, 3.464], [1.469, 9.195, 5.291], [4.43, 6.038, 2.522], [6.084, 3.575, 3.596], [9.251, 1.585, 8.731], [9.471, 8.756, 10.056], [2.86, 4.31, 2.3], [2.655, 1.33, 9.501], [3.879, 5.837, 7.942], [3.003, 0.81, 6.39], [5.578, 4.856, 6.107]], "Si": [[8.549, 5.305, 10.425], [10.736, 5.254, 8.509], [2.538, 6.591, 8.456], [10.69, 9.431, 10.804], [10.662, 0.982, 9.297], [9.092, 5.857, 2.391], [4.787, 4.544, 7.429], [2.4, 8.043, 5.897], [2.004, 7.716, 0.12], [5.481, 0.698, 1.958], [9.197, 2.748, 7.561], [5.411, 9.841, 9.433], [3.615, 9.939, 0.963], [6.964, 1.196, 10.503], [5.092, 2.486, 4.12], [2.944, 2.409, 6.259]]}}, "run_times": ["melt and quench on the learned potential PET-MAD-S 1.6 (with VASP's single points, to correct its pressure), 6 runs (103 to 105 atoms): 4,679 to 8,421 s each on 4 vCPUs (AMD EPYC, Intel Xeon).", "r²SCAN+rVV10 relaxation in VASP, 6 runs (103 to 105 atoms): 500 to 1,407 s each on 16 vCPUs (AMD EPYC).", "r²SCAN response to a field in VASP, 4 runs (103 atoms): 712 to 1,566 s each on 16 vCPUs (AMD EPYC, Intel Xeon).", "r²SCAN+rVV10 force constants in VASP, 4 runs (103 atoms): 471 to 622 s each on 16 vCPUs (AMD EPYC, Intel Xeon).", "r²SCAN+rVV10 elastic constants in VASP, 6 runs (103 to 105 atoms): 685 to 991 s each on 16 vCPUs (AMD EPYC, Intel Xeon).", "HSE06 levels in VASP, 4 runs (103 atoms): 115 to 232 s each on 16 vCPUs (AMD EPYC, Intel Xeon).", "r²SCAN optical spectrum in VASP, 4 runs (103 atoms): 424 to 528 s each on 16 vCPUs (AMD EPYC, Intel Xeon)."]}